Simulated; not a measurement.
{"formula": "Ti2Pd2SnGe", "space_group": "Pm", "property": "spin–orbit splittings at the band edges", "method": {"name": "r²SCAN with spin–orbit coupling", "program": "dft", "known_error": "In our tests on 11 semiconductors with no atom heavier than tellurium, r²SCAN's split-off energies were typically 5% under the measured ones (in Carrier and Wei, arXiv:cond-mat/0403409), while its gaps are usually too narrow, and its spin splittings have had only one test against measurement (Sakano et al., arXiv:1205.3005)."}, "notes": ["The bands, and so the gap, were made self-consistent with spin–orbit coupling, with no atom moved.", "Coordinates of k are in the reciprocal axes of the conventional cell.", "The remaining notes are on the crystal's structure and ground state.", "In an intermetallic compound, boride, carbide or silicide of a transition metal, the gap in r²SCAN can be too wide as well as too narrow."], "structure": {"cell": {"a": 10.472, "b": 4.273, "c": 10.484, "beta": 109.5}, "sites": [["Ti", "1a", 0, 0, 0], ["Ti", "1a", 0.2423, 0, 0.7519], ["Ti", "1a", 0.4917, 0, 0.4865], ["Ti", "1a", 0.7481, 0, 0.2466], ["Ti", "1b", 0.1191, 0.5, 0.3636], ["Ti", "1b", 0.368, 0.5, 0.1218], ["Ti", "1b", 0.627, 0.5, 0.877], ["Ti", "1b", 0.8674, 0.5, 0.6207], ["Pd", "1a", 0.2411, 0, 0.9985], ["Pd", "1a", 0.4961, 0, 0.7466], ["Pd", "1a", 0.7373, 0, 0.4885], ["Pd", "1a", 0.9967, 0, 0.2406], ["Pd", "1b", 0.1187, 0.5, 0.6292], ["Pd", "1b", 0.3677, 0.5, 0.3621], ["Pd", "1b", 0.6287, 0.5, 0.1292], ["Pd", "1b", 0.8792, 0.5, 0.8793], ["Sn", "1a", 0.4962, 0, 0.9986], ["Sn", "1a", 0.7473, 0, 0.7461], ["Sn", "1a", 0.9949, 0, 0.495], ["Sn", "1b", 0.3686, 0.5, 0.6185], ["Ge", "1a", 0.2448, 0, 0.2452], ["Ge", "1b", 0.1217, 0.5, 0.8743], ["Ge", "1b", 0.6186, 0.5, 0.3699], ["Ge", "1b", 0.8725, 0.5, 0.1224]], "relaxed_in": "r²SCAN", "starting_structure": "a calculated one from the Open Quantum Materials Database"}, "values": {"r²SCAN_gap_without_the_coupling_eV": 0.62, "r²SCAN_gap_with_the_coupling_eV": 0.59, "valence_top_at": "Γ", "conduction_bottom_at": "near k = (0.04, 0.5, −0.04)", "valence_split_off_energy_eV": 0.11, "valence_spin_splitting_meV": 0, "valence_spin_splitting_coefficient_α_eV_Å": "under 0.05", "conduction_spin_splitting_meV": 3}, "ground_state": {"method": "r²SCAN", "program": "dft", "energy_above_hull_meV_per_atom": 47, "magnetic_order": "none"}, "notes_on_the_results": {"notes": ["Without the coupling, the valence edge at Γ has three levels within 8.8 meV. With it, the second pair of levels there lies 5.6 meV lower than the first, and the third 110 meV lower. That fits one threefold level which the crystal field has split, with a split-off energy of 108 meV, though the levels' orbitals weren't examined.", "Without the coupling, the conduction edge isn't a threefold level that lies clear of the other bands, so it gets no split-off energy.", "Spins at the valence edge: the band's two branches lie within 1 meV of each other. Near Γ they have no splitting that is linear in k, or one with a coefficient under 0.05 eV Å. The fit gives about 0.013, which is too small to be resolved here.", "Spins at the conduction edge: the band's two branches lie 3.0 meV apart. The edge lies 0.031 Å⁻¹ from the zone-boundary point k = (0, 0.5, 0), where time reversal makes them meet, and under 1 meV lower than the band there. At that point the level is fourfold, or nearly, so no one linear coefficient describes it. In the directions that were tried, a step of 0.004 Å⁻¹ parts the two levels nearest the gap as an α of up to 0.11 eV Å would, which doesn't count."]}, "run_times": {"this_property": ["r²SCAN+SOC single point with band energies (24 atoms, 40 k-points, with a search for the band edges over many further k-points): 6.6 min on 16 vCPUs (Intel Xeon)."]}}